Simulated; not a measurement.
{"formula": "KUO2S", "space_group": "P4mm", "property": "refractive index and optical absorption", "method": {"name": "r²SCAN by independent particles, moved to HSE06's gap, without excitons, local fields, phonons or spin–orbit coupling", "program": "dft", "known_error": "We have no test on magnets, and in our tests on 54 other crystals with direct gaps over 1.2 eV, it missed the refractive index measured below the gap by 3% on average."}, "notes": ["Spin–orbit coupling, which is left out, splits a partly filled f shell, and may change the gap and this spectrum markedly.", "The onsets share the error of HSE06's gap. We have no test on such magnets, and in our tests on four magnetic dioxides of actinides HSE06 missed the measured gap by 0.3 eV on average.", "The remaining notes are on the crystal's structure and ground state.", "A partly filled 5f shell has several states in r²SCAN, and a calculation can end in one that is up to 0.1 eV per atom above the lowest, with another gap and another ranking of the magnetic orders.", "The ground state's moments on uranium are the spins alone, without the orbital moments that spin–orbit coupling brings. The real moments on uranium, and their order, may be quite different, or they may vanish.", "r²SCAN puts the filled 5f levels of uranium too high and the empty ones too low, so the real gap may be much wider than r²SCAN's, as it was by 1.5 to 2 eV in our tests of three dioxides.", "With spin–orbit coupling a gap in r²SCAN is usually too narrow, so it needn't be nearer the real one than the gap without.", "r²SCAN can choose the wrong magnetic order, or give one to a crystal that really has none."], "caution": "Some of these results are doubtful; see the notes after them.", "structure": {"cell": {"a": 4.259, "c": 5.401}, "sites": [["K", "1a", 0, 0, 0], ["U", "1b", 0.5, 0.5, 0.4247], ["O", "2c", 0.5, 0, 0.4053], ["S", "1b", 0.5, 0.5, 0.9191]], "relaxed_in": "r²SCAN", "starting_structure": "a calculated one from the Alexandria database"}, "values": {"refractive_index_at_long_wavelengths": 2.14, "electronic_permittivity": 4.57, "refractive_index_at_589_nm": 2.22, "refractive_index_at_589_nm_by_polarisation": {"across c": 2.1, "along c": 2.45}, "birefringence_at_long_wavelengths": 0.272, "birefringence_at_589_nm": 0.342, "abbe_number": 17, "onset_of_direct_absorption_at_1_per_μm_eV": 3.89, "onset_above_band_gap_eV": 0.83, "onset_of_direct_absorption_at_10_per_μm_eV": 4.06, "direct_absorption_at_589_nm_per_μm": 0, "efficiency_of_an_ideal_solar_cell_0.5_μm_thick_by_direct_absorption_percent": 0.5}, "ground_state": {"method": "r²SCAN", "program": "dft", "energy_above_hull_meV_per_atom": 38, "magnetic_order": "antiferromagnetic"}, "notes_on_the_results": {"notes": ["Every transition is moved up by 1.66 eV, which makes the least direct gap 3.05 eV, as in HSE06. That is also its band gap.", "The transition across r²SCAN's least direct gap is forbidden or nearly so: its Kane energy 2|p|²/m is under 0.01 eV. The first transition at that point whose mean Kane energy is 1 eV or more lies 1.00 eV higher.", "Direct absorption that is under 1 per μm, but can still matter in a thick piece, begins at the least direct gap of 3.05 eV.", "The polarisations' onsets lie close together: their spread, from where one reaches 1 per μm to where all do, is 0.05 eV.", "Up to 10 eV, the mean ε₂, smoothed by 0.1 eV, has 5 peaks, of which the lowest in energy and the most prominent are 5.6 at 4.6 eV, 4.2 at 6.1 eV, 5.7 at 7.5 eV and 6.3 at 9.0 eV.", "Sunlight (AM1.5G) offers 1.6 mA/cm² above the band gap of 3.05 eV, of which a film 500 nm thick on a mirror, with no reflection at its front, absorbs 0.2. With only the radiative loss of a perfect absorber with that gap, a film's efficiency would be 0.5%. That is as uncertain as the absorption near the edge.", "The shift exceeds the gap that it corrects, so the strength of the absorption near the edge is uncertain. Where that absorption is strong, the index is uncertain too, even at long wavelengths. In a magnet one shift for all transitions is crude, and those within an ion's own shell, which colour many such crystals, are missing. With uranium, spin–orbit coupling could lower the edge by anything from almost nothing to about 1.2 eV, and no value from this spectrum is corrected for that. If p, d or f levels of uranium form a band edge, spin–orbit coupling mixes them, which can brighten a weak or forbidden transition, though not one that parity forbids. r²SCAN misplaces the f levels of uranium, so the transitions from or to them are unreliable."]}, "run_times": {"this_property": ["HSE06 single point with band energies, 2 runs (10 atoms, 32 k-points, bands at 3 k-points, spin-polarised): 52 s to 1.9 min each on 16 vCPUs.", "PBEsol+U single point, 2 runs (10 atoms, 16 k-points, spin-polarised): 13 to 14 s each on 4 vCPUs (Intel Xeon).", "PBEsol+U search for the lowest filling of the orbitals (10 atoms, 16 k-points, spin-polarised, light settings): 24 s on 4 vCPUs (Intel Xeon).", "r²SCAN single point with independent-particle optics, 2 runs (10 atoms, 200 k-points, spin-polarised): 86 s (1 k-point for the optics, 39 empty bands) and 19 min (63 empty bands, k·p interpolation between the k-points) on 4 vCPUs (Intel Xeon).", "Together these used 2.2 vCPU-hours."]}}